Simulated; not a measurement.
{"formula": "Yb4MgPd", "space_group": "F-43m", "property": "electric field gradients and quadrupole couplings", "method": {"name": "r²SCAN", "program": "our DFT code", "known_error": "In our tests on 74 crystals, 83 quadrupole couplings of various elements lay typically 10% from the measured ones, and within 25% four times in five, though small ones can be far off."}, "notes": ["The gradients are for atoms at rest. Vzz is the tensor's principal value of largest size. A coupling is the size of eQVzz/h, for the isotope's tabulated quadrupole moment Q (Stone, IAEA, INDC(NDS)-0833, 2021). A site's number counts its element's sites in the structure's order.", "Spin–orbit coupling is left out, which can move the gradients at and beside Yb. In our tests it moved some heavy elements' by next to nothing, and Bi's in Bi₂Se₃ by over half.", "The gradient at Pd is what is left of large parts that cancel. In our repeats of gradients over 0.3 × 10²¹ V/m² that passed our other checks, our DFT code's and VASP's sizes differed by over a quarter at 3 of 36 sites of Pd and 12 of 55 of Pt.", "The remaining notes are on the crystal's structure and ground state.", "r²SCAN binds trivalent Yb too weakly, by about 0.6 eV for each Yb atom beyond its usual error, and divalent YbCl₂ by 0.4, in our tests against measurement. It also puts Yb's filled 4f levels too high, which narrows the gap of a compound of divalent Yb or closes it."], "caution": "Some of these results are doubtful; see the notes after them.", "values": {"sites": {"Yb1": {"Vzz_1e21_V_per_m2": null}, "Yb2": {"Vzz_1e21_V_per_m2": null}, "Yb3": {"Vzz_1e21_V_per_m2": null}, "Mg": {"Vzz_1e21_V_per_m2": -0.08, "asymmetry": 0.0, "Vzz_axis": "along ⟨111⟩", "isotope": "25Mg", "quadrupole_coupling_size_MHz": 0.372, "highest_NQR_line_MHz": 0.112}, "Pd": {"Vzz_1e21_V_per_m2": 6.6, "asymmetry": 0.0, "isotope": "105Pd", "quadrupole_coupling_size_MHz": 105, "highest_NQR_line_MHz": 31.6}}}, "structure": {"cell": {"a": 13.999}, "sites": [["Yb", "16e", 0.0967, 0.0967, 0.0967], ["Yb", "24f", 0.3088, 0, 0], ["Yb", "24g", 0.5574, 0.25, 0.25], ["Mg", "16e", 0.329, 0.329, 0.329], ["Pd", "16e", 0.8906, 0.8906, 0.8906]], "relaxed_in": "r²SCAN", "starting_structure": "a calculated one from the Materials Project"}, "ground_state": {"method": "r²SCAN", "program": "our DFT code", "energy_above_hull_meV_per_atom": 0, "magnetic_order": "none"}, "notes_on_the_results": {"notes": ["In 10²¹ V/m², Vzz comes out as −1.65 (asymmetry 0.00) at Yb1, −1.25 (asymmetry 0.66) at Yb2 and −13.2 (asymmetry 0.20) at Yb3. That isn't given as a value, since the f shell may be partly filled, and this calculation can't be relied on for which of its orbitals are filled.", "Among the atoms of Mg, Vzz lies along 4 different directions.", "At Pd, a coarser mesh of k-points may change the gradient by up to a quarter, or by 0.04 × 10²¹ V/m² where it is small.", "The remaining notes are on the crystal's structure and ground state.", "Spin–orbit coupling takes the ground state's density of states at the Fermi level from 1.07 to 2.75 per eV per atom. So large a change may come from a sharp peak, and is then unreliable."]}, "run_times": {"this_property": ["Our DFT code, r²SCAN single point with electric field gradients (24 atoms, 7×7×7 k-mesh): 1.7 min on 16 vCPUs (Intel Xeon).", "Our DFT code, r²SCAN single point with electric field gradients (24 atoms, 5×5×5 k-mesh): 5.0 min on 4 vCPUs (Intel Xeon).", "Together these used 47 vCPU-minutes."]}}